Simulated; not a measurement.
{"formula": "Na2CdTiF8", "space_group": "Cmmm", "property": "orbital make-up of the electronic states", "method": {"name": "r²SCAN, with Löwdin's projections of the states", "program": "our DFT code", "known_error": "In our tests on 61 crystals, our DFT code and VASP agreed within 0.05 eV on a centre and 1 point on a share nine times in ten, but another choice of orbitals often changes a share by 10 to 60% of itself, and typically moves a centre by 0.1 eV, or by 0.3 for an early metal's d and 0.7 for a metal's p."}, "notes": ["Our DFT code projects the states on free atoms' orbitals, made orthogonal by Löwdin's method, and our own script averages over energy, so counts and shares are approximate.", "A shell's centre is the mean energy of the middle 80% of its filled states, over all its element's atoms, and its marks are the means around their 10% and 90% points. Its count includes its share of the bonds, so a formally empty shell has one too.", "What a shell has below the lowest energy that is counted, as in the 2s bands of N, O and F, is left out, so its count can be short.", "In our tests against measurement (in arXiv:1505.05245 and arXiv:2007.11150), r²SCAN put the d states of Zn and Cd 1.6 to 3.2 eV too high.", "Energies are from the valence-band top, and states are counted down to −12 eV, or −17 for Cd 4d. A shell may have gaps between its marks, so its centre is a mean and needn't be a level. Weight in a distant band can pull a mark far out, and the centre too.", "The shares of the highest filled and the lowest empty state are means over any states that are degenerate with them. Those within 0.3 eV can differ, since a flatter band nearby can outweigh that state.", "The rest of the states lies in shells that aren't named, such as most elements' outer s, or in no orbital, as between the atoms. Most metals' empty p shells aren't projected on, so their neighbours' counts and shares take in part of that weight.", "The remaining notes are on the crystal's structure and ground state.", "The gap of a halide in r²SCAN is typically 25 to 35% too narrow, by our tests."], "values": {"filled_shells": {"Cd 4d": {"electrons_per_atom": 9.9, "centre_eV": -5.15, "lower_mark_eV": -5.6, "upper_mark_eV": -2.9}, "Ti 3d": {"electrons_per_atom": 1.7, "centre_eV": -3.79, "lower_mark_eV": -4.3, "upper_mark_eV": -3.1}, "F 2p": {"electrons_per_atom": 5.6, "centre_eV": -2.23, "lower_mark_eV": -4.0, "upper_mark_eV": -0.7}}, "shares_within_0.3_eV_of_the_valence_band_top_percent": {"F 2p": 74, "Cd 4d": 18, "Ti 3d": 1, "the rest": 6}, "shares_within_0.3_eV_of_the_conduction_band_bottom_percent": {"Ti 3d": 81, "F 2p": 15, "the rest": 4}, "shares_of_the_highest_filled_state_percent": {"F 2p": 76, "Cd 4d": 19, "the rest": 5}, "shares_of_the_lowest_empty_state_percent": {"Ti 3d": 79, "F 2p": 12, "the rest": 9}}, "structure": {"cell": {"a": 6.906, "b": 7.12, "c": 6.835}, "sites": [["Na", "4k", 0, 0, 0.2515], ["Cd", "2b", 0.5, 0, 0], ["Ti", "2c", 0.5, 0, 0.5], ["F", "4g", 0.203, 0, 0], ["F", "4h", 0.2304, 0, 0.5], ["F", "8n", 0, 0.3191, 0.2987]], "relaxed_in": "r²SCAN", "starting_structure": "a calculated one from the Alexandria database"}, "ground_state": {"method": "r²SCAN", "program": "our DFT code", "energy_above_hull_meV_per_atom": 62, "magnetic_order": "none"}, "run_times": {"this_property": ["Our DFT code, r²SCAN single point with density of states (12 atoms, 100 k-points, 968-point k-mesh for the density of states): 19 s on 16 vCPUs (Intel Xeon)."]}}